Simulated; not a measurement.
{"formula": "LiPm2IrO6", "space_group": "P2_1/c", "property": "refractive index and optical absorption", "method": {"name": "r²SCAN by independent particles, moved to HSE06's gap, without excitons, local fields, phonons or spin–orbit coupling", "program": "our DFT code", "known_error": "We have no test on magnets or with 4f electrons held in the core, and in our tests on 54 other crystals with direct gaps over 1.2 eV, it missed the refractive index measured below the gap by 3% on average."}, "notes": ["Spin–orbit coupling, which is left out, may change the gap and this spectrum.", "Spin–orbit coupling, which is left out, may lower the onsets.", "The onsets share the error of HSE06's gap. In our one test on a magnet of a 4d or 5d metal HSE06's gap was about 2 eV wider than the measured one, and in 44 magnetic insulators of 3d metals it missed by 0.7 eV on average.", "The remaining notes are on the crystal's structure and ground state.", "Pm is calculated as trivalent, with its 4f electrons held in the core, so their moment and levels are left out. Its PAW file is pslibrary's, regenerated with an added f projector that was set by agreement with VASP.", "The ground state's values with spin–orbit coupling are our DFT code's without it, plus the changes that VASP finds in r²SCAN, since our DFT code can't add it with our PAW files that hold 4f electrons in the core.", "The magnetic orders were compared without spin–orbit coupling, which is strong on Ir, and can change which is lowest.", "r²SCAN can choose the wrong magnetic order, or give one to a crystal that really has none."], "caution": "Some of these results are doubtful; see the notes after them.", "structure": {"cell": {"a": 5.365, "b": 5.728, "c": 9.272, "beta": 123.45}, "sites": [["Li", "2a", 0, 0, 0], ["Pm", "4e", 0.2281, 0.073, 0.7455], ["Ir", "2d", 0.5, 0, 0.5], ["O", "4e", 0.1475, 0.1883, 0.4497], ["O", "4e", 0.2754, 0.7146, 0.45], ["O", "4e", 0.347, 0.0293, 0.2507]], "relaxed_in": "r²SCAN", "starting_structure": "a calculated one from the Alexandria database"}, "values": {"refractive_index_at_long_wavelengths": 2.54, "electronic_permittivity": 6.46, "refractive_index_at_589_nm": 2.37, "refractive_index_at_589_nm_by_polarisation": {"at 55° from c": 2.1, "at 22° from a": 2.06, "along b": 2.92}, "birefringence_at_long_wavelengths": 0.223, "birefringence_at_589_nm": 0.854, "abbe_number": null, "onset_of_direct_absorption_at_1_per_μm_eV": 1.6, "onset_above_band_gap_eV": 0.07, "onset_of_direct_absorption_at_10_per_μm_eV": 1.67, "direct_absorption_at_589_nm_per_μm": 17, "efficiency_of_an_ideal_solar_cell_0.5_μm_thick_by_direct_absorption_percent": 27.2}, "ground_state": {"method": "r²SCAN", "program": "our DFT code", "energy_above_hull_meV_per_atom": 0, "magnetic_order_without_4f_moments": "antiferromagnetic"}, "notes_on_the_results": {"notes": ["Every transition is moved up by 1.22 eV, which makes the least direct gap 1.54 eV, as in HSE06. That is also its band gap, to within 0.02 eV.", "The transition across r²SCAN's least direct gap is forbidden or nearly so: its Kane energy 2|p|²/m is under 0.01 eV. No transition at that point up to 3.0 eV higher has a mean Kane energy of 1 eV.", "Some polarisation reaches 1 per μm at 1.58 eV, and at 1.67 eV all of them do, a spread of 0.09 eV. The first polarisation lies along b and the last at 7° from a, 90° apart.", "Up to 9 eV, the mean ε₂, smoothed by 0.1 eV, has 5 peaks, of which the lowest in energy and the most prominent are 8.5 at 1.8 eV, 3.0 at 2.5 eV, 4.7 at 3.7 eV and 5.2 at 7.2 eV.", "Light of 589 nm lies above the direct gap, so the index there is the real part of a complex one, which we haven't tested and which can change fast with the wavelength. The mean index rises by 0.4545 from 656 to 486 nm, for an Abbe number of 3.0, which doesn't count, since the crystal absorbs at or near those wavelengths.", "Sunlight (AM1.5G) offers 27.8 mA/cm² above the band gap of 1.53 eV, of which a film 500 nm thick on a mirror, with no reflection at its front, absorbs 24.0. With only the radiative loss of a perfect absorber with that gap, a film's efficiency would be 27.2%. That is as uncertain as the absorption near the edge.", "The shift exceeds the gap that it corrects, so the strength of the absorption near the edge is uncertain. Where that absorption is strong, the index is uncertain too, even at long wavelengths. In a magnet one shift for all transitions is crude, and those within an ion's own shell, which colour many such crystals, are missing. If p, d or f levels of Ir form a band edge, spin–orbit coupling mixes them, which can brighten a weak or forbidden transition, though not one that parity forbids, and can shrink the spread between polarisations. The 4f electrons of Pm are held in the core, so every transition from or to them is missing, and the real crystal can absorb light below these onsets.", "HSE06 can hold up moments and open a false gap in a compound of a 4d or 5d metal that is really a metal, as many ruthenates and molybdates are.", "The remaining notes are on the crystal's structure and ground state.", "The ground state's band edges weren't searched for again with spin–orbit coupling, so its gap with that may be too wide.", "Without a U, the gap in r²SCAN of a compound with moments on an open d shell can be several times too narrow.", "By the formula's charges, its Ir has four 5d electrons, and in an octahedron spin–orbit coupling usually leaves such an ion with no moment (J = 0). So the real crystal may well have no moments on Ir, and no order of them. In our tests K₂OsBr₆ and Ba₂YIrO₆ kept their moments even with the coupling, though both are really non-magnetic (Warzanowski et al., doi:10.1103/PhysRevB.108.125120, 2023; and Hammerath et al., arXiv:1707.06027, 2017)."]}, "run_times": {"this_property": ["Our DFT code, HSE06 single point with band energies (40 atoms, 16 k-points, bands at 5 k-points, spin-polarised): 14 min on 16 vCPUs (AMD EPYC).", "Our DFT code, r²SCAN single point with independent-particle optics (40 atoms, 96 k-points, 324 bands, k·p interpolation between the k-points, spin-polarised): 3.1 min on 16 vCPUs (AMD EPYC).", "Our DFT code, r²SCAN single point with independent-particle optics (40 atoms, 96 k-points, 1 k-point for the optics, 105 empty bands, spin-polarised): 3.8 min on 16 vCPUs (Intel Xeon).", "Together these used 5.7 vCPU-hours."]}}